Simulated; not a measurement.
{"formula": "InBr3", "space_group": "R-3", "property": "point defect", "of": {"defect": "interstitial Li"}, "method": {"name": "HSE06 supercell at one k-point, with the atoms held where r²SCAN+rVV10 left them after a search in PBEsol, and corrected for its size", "program": "VASP 6.6.1, with our DFT code for the band gap and the permittivities, and pydefect 0.10.1 for the correction"}, "notes": ["Charges from +1 to −1 were calculated, in a supercell of 48 atoms whose images lie 12.0 Å apart. There, at one mean-value k-point, away from Γ, VASP relaxed nine defect structures with PBEsol, and then, with r²SCAN+rVV10, the best at each charge that the defect held. A relaxation stops, often at its first step in the second functional, once it is predicted to gain under 4 meV more in the first or 8 meV in the second, and that gain is counted. One that runs out of steps may have up to 50 meV left. The size correction (after Kumagai and Oba) uses a static permittivity of 4.3 to 8.5 by axis.", "A charge more negative than 0 would be unusual for this defect, and isn't counted.", "Only the nearest neighbours are listed, so longer bonds may be left out.", "The remaining notes are on the crystal's structure and ground state.", "The gap of a halide in r²SCAN+rVV10 is typically 25 to 35% too narrow, by our tests."], "caution": "Some of these results are doubtful; see the notes after them.", "structure": {"cell": {"a": 6.721, "c": 18.9}, "sites": [["In", "6c", 0, 0, 0.1662], ["Br", "18f", 0.0011, 0.3467, 0.418]], "relaxed_in": "r²SCAN+rVV10", "starting_structure": "a calculated one from the Open Quantum Materials Database"}, "values": {"host_band_gap_eV": 3.81, "stable_charges": [1, 0], "further_charges_may_be_stable": true, "transition_levels": [{"charges": "+1/0", "above_valence_band_eV": null, "below_conduction_band_eV": null}]}, "ground_state": {"method": "r²SCAN+rVV10", "program": "our DFT code", "energy_above_hull_meV_per_atom": 0, "magnetic_order": "none"}, "notes_on_the_results": {"notes": ["VASP then ran HSE06 on three of the defect's structures and on the perfect cell, with the atoms held. Those are the states that were stable in r²SCAN or might become so, and the hybrid hasn't tested any other charge. The valence-band top is the perfect cell's highest level, moved by r²SCAN's step from its k-point to the true top, and the gap of 3.8 eV is HSE06's by our DFT code.", "As the Fermi level rises through the gap, the defect's charge seems to go from +1 to 0, then −1. (+1/0) isn't settled: at a charge of 0, the study in r²SCAN, with self-interaction taken out, traps its electron, and the hybrid binds it less than that study does, and by under 0.6 eV if at all, on a structure from that study. Whatever that state's energy, the charges +1 and −1 cross 3.44 eV above the valence-band top and 0.37 eV below the conduction-band bottom, so the donor level is at least that deep. (0/−1) isn't settled: at a charge of 0, the study in r²SCAN, with self-interaction taken out, traps its electron, and the hybrid binds it less than that study does, and by under 0.6 eV if at all, on a structure from that study. The charge of −1 may not be stable at all, since the state at a charge of 0 may lie lower.", "Counting from the valence-band top, the study from r²SCAN+rVV10's energies, in the same gap, has (+1/0) at 2.87 eV. That study's energy at a charge of 0 isn't plain r²SCAN's, whose self-interaction tends to spread a carrier. The trapped electron's energy is taken from its orbital, as calculated in the same structure without that carrier. Not all of that study's levels are settled.", "At a charge of +1, it has 6 Br at 2.73 to 2.75 Å. At a charge of −1, it has 6 Br at 2.61 to 2.82 Å.", "With self-interaction taken out, the study in r²SCAN traps an electron 0.94 eV from the conduction-band bottom, at a charge of 0. Methods can differ by half an eV or more on such a carrier, even on one structure.", "At a charge of −1 the defect has more electrons than its kind usually holds. The extra electrons may be trapped on the host's atoms beside it, and no run shows whether they would be lower if trapped far away.", "These further numbers aren't settled. A state at a charge of 0 isn't counted, since a carrier is bound less than in r²SCAN with its self-interaction taken out. If it is counted, then by HSE06's own states, at +1, 0 and −1, (+1/0) lies 0.38 eV below the conduction-band bottom, and (0/−1) lies 0.36 eV below the conduction-band bottom.", "No starting structure put a second electron into the first one's distortion, so a state with two may lie lower than any here, which would deepen its level or add one.", "HSE06 often makes so wide a gap too narrow, by a few tenths of an eV or, in the widest, by over 2 eV, so levels may lie further from one edge or both than is given, and one just inside the true gap may be missed."], "on_the_method": {"known_error": "This sort of defect wasn't checked systematically, but donors' levels deeper than 0.1 eV were 0.3 eV from measured ones on average, and anion vacancies' 0.5 eV."}}, "run_times": {"this_property": ["Our DFT code, r²SCAN single point, 2 runs (8 atoms): 6 s (50 k-points) and 9 s (196 k-points) on 4 vCPUs (Intel Xeon).", "Our DFT code, r²SCAN single point with band energies, 4 runs (8 atoms): from 6 s (50 k-points, bands at 18 k-points) to 8 s (50 k-points, bands at 41 k-points) on 4 vCPUs (Intel Xeon), summing to 27 s.", "Our DFT code, HSE06 single point with band energies (8 atoms, 25 k-points, bands at 5 k-points): 52 s on 16 vCPUs (Intel Xeon).", "Our DFT code, r²SCAN DFPT Γ-point phonons, permittivity and Born charges with their ground state (8 atoms, 50 k-points, further k-points of its own for the field's response): 34 s on 16 vCPUs (Intel Xeon).", "pydefect, finite-size charge corrections, 15 runs: 2 to 5 s each on 4 vCPUs, summing to 41 s.", "Its runs, timed or not, include those on the perfect crystal, and the semilocal search for the defect's structures."]}}